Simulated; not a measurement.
{"formula": "Ba2NiIrSi2", "space_group": "P-4m2", "property": "electric field gradients and quadrupole couplings", "method": {"name": "r²SCAN+rVV10", "program": "our DFT code", "known_error": "These runs use's own PAW data, which differ from the ground state's."}, "notes": ["The gradients are for atoms at rest. Vzz is the tensor's principal value of largest size. A coupling is the size of eQVzz/h, for the isotope's tabulated quadrupole moment Q (Stone, IAEA, INDC(NDS)-0833, 2021).", "Spin–orbit coupling is left out, which can move the gradients at and beside Ir. In our tests it moved some heavy elements' by next to nothing, and Bi's in Bi₂Se₃ by over half."], "caution": "Some of these results are doubtful; see the notes after them.", "structure": {"cell": {"a": 3.964, "c": 10.193}, "sites": [["Ba", "2g", 0, 0.5, 0.2952], ["Ni", "1a", 0, 0, 0], ["Ir", "1b", 0.5, 0.5, 0], ["Si", "2g", 0, 0.5, 0.8773]], "relaxed_in": "r²SCAN+rVV10", "starting_structure": "a calculated one from the Open Quantum Materials Database"}, "values": {"sites": {"Ba": {"Vzz_1e21_V_per_m2": -11.0, "asymmetry": 0.05, "isotope": "137Ba", "quadrupole_coupling_size_MHz": 62.5, "highest_NQR_line_MHz": 31.3}, "Ni": {"Vzz_1e21_V_per_m2": -1.76, "asymmetry": 0.0, "isotope": "61Ni", "quadrupole_coupling_size_MHz": 6.9, "highest_NQR_line_MHz": 3.45}, "Ir": {"Vzz_1e21_V_per_m2": -4.05, "asymmetry": 0.0, "Vzz_axis": "along c", "isotope": "191Ir", "quadrupole_coupling_size_MHz": 79.9, "highest_NQR_line_MHz": 40.0}, "Si": {"Vzz_1e21_V_per_m2": 1.61, "asymmetry": 0.48}}}, "ground_state": {"method": "r²SCAN+rVV10", "program": "our DFT code", "energy_above_hull_meV_per_atom": null, "magnetic_order": "none", "kind_of_order_is_decided_in_this_method": false}, "notes_on_the_results": {"notes": ["By Löwdin's projections in our DFT code, Ir's d orbitals hold 8.10 electrons, and dxy + dx²−y² − (dxz + dyz)/2 − dz² is −0.15, with z along the axis of Vzz. These counts move charge from anions to cations, so they compare only between sites with like neighbours, and to about 0.03 electron. A positive imbalance makes Vzz more positive, but uneven p orbitals, which aren't counted, often outweigh it.", "The gradient at Ir is less sure than the known error says.", "The gradient at Ni is less sure than the known error says. In our repeats of gradients over 0.3 × 10²¹ V/m² that passed our other checks, our DFT code's and VASP's sizes differed by over a quarter at 17 of 48 sites of Ni, against 4% of the sites of most other elements.", "At Ba, Ni and Si, a coarser mesh of k-points may change the gradient by up to a quarter, or by 0.04 × 10²¹ V/m² where it is small.", "The remaining notes are on the crystal's structure and ground state.", "We don't give the energy above the hull, which is in doubt."]}, "run_times": {"this_property": ["Our DFT code, r²SCAN+rVV10 single point with electric field gradients (6 atoms, 2,560 k-points): 35 s on 4 vCPUs (Intel Xeon).", "Our DFT code, r²SCAN+rVV10 single point with electric field gradients on a coarser k-mesh as a check (6 atoms, 1,152 k-points): 53 s on 4 vCPUs (Intel Xeon).", "Our DFT code, r²SCAN+rVV10 single point (6 atoms, 800 k-points): 33 s on 4 vCPUs (AMD EPYC).", "Together these used 8.1 vCPU-minutes."]}}